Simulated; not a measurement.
{"formula": "Gd2O2IBr", "space_group": "P4mm", "property": "effective masses", "method": {"name": "r²SCAN+rVV10 without spin–orbit coupling or phonons, as the bare bands' conductivity masses, averaged over each edge's carriers at 300 K", "program": "The DFT code and BoltzTraP2 26.3.1"}, "notes": ["A carrier's mass is the harmonic mean over directions.", "The distance to the next band is the least at one k-point, among the states within 0.1 eV of the edge.", "A density-of-states mass is that of one band with both spins which would hold as many carriers.", "Spin–orbit coupling on its heavy atoms can change the masses markedly.", "The moments are held in their order, which a real crystal may have lost at 300 K. Another order, even of nearly the same energy, can halve or double a heavy mass.", "Values are capped at 50 mₑ. A heavier mass is only rough, and the interpolation's noise can make it far too light.", "The remaining notes are on the crystal's structure and ground state.", "The gap in r²SCAN+rVV10 is typically 20 to 30% too narrow, by our tests.", "With spin–orbit coupling a gap in r²SCAN+rVV10 is usually too narrow, so it needn't be nearer the real one than the gap without.", "r²SCAN+rVV10 can choose the wrong magnetic order, or give one to a crystal that really has none."], "caution": "Some of these results are doubtful; see the notes after them.", "values": {"electron_mass_mₑ": 5.0, "electron_masses_by_direction_mₑ": {"in the ab plane": 3.4, "along c": "over 50"}, "electron_density_of_states_mass_mₑ": 3.4, "effective_density_of_conduction_states_at_300_K_per_cm3": 1.6e+20, "conduction_bottom_at": "Γ", "distance_to_the_next_conduction_band_of_its_spin_eV": 0.08, "distance_to_the_conduction_bottom_of_the_other_spin_eV": 0.1, "hole_mass_mₑ": 0.86, "hole_masses_by_direction_mₑ": {"in the ab plane": 0.58, "along c": "over 50"}, "hole_density_of_states_mass_mₑ": 3.2, "effective_density_of_valence_states_at_300_K_per_cm3": 1.4e+20, "valence_top_at": "R", "distance_to_the_next_valence_band_of_its_spin_eV": 0.49, "distance_to_the_valence_top_of_the_other_spin_eV": 0.09}, "structure": {"cell": {"a": 3.922, "c": 8.688}, "sites": [["Gd", "1a", 0, 0, 0], ["Gd", "1b", 0.5, 0.5, 0.2627], ["O", "2c", 0.5, 0, 0.1321], ["I", "1a", 0, 0, 0.4798], ["Br", "1b", 0.5, 0.5, 0.817]], "relaxed_in": "r²SCAN+rVV10", "starting_structure": "a calculated one, made by putting other elements into a structure from the Materials Project or the Crystallography Open Database and relaxing it with the learned potential PET-OMat"}, "ground_state": {"method": "r²SCAN+rVV10", "program": "dft", "energy_above_hull_meV_per_atom": 5, "magnetic_order": "ferrimagnetic", "kind_of_order_is_decided_in_this_method": false}, "notes_on_the_results": {"notes": ["Electrons, whose edge lies at Γ: 3.40 mₑ in the ab plane and 130 along c, with a harmonic mean of 5.03. Their density-of-states mass, that of one band with both spins which would hold as many carriers as all their valleys do, is 3.37 mₑ. At the edge's own wavevector, the next band of its spin lies 0.17 eV higher. Among the states within 0.1 eV of the edge, that vertical distance falls to about 0.08 eV. The other spin's edge lies about 0.10 eV higher.", "Holes, whose edge lies at R: 0.58 mₑ in the ab plane and 88 along c, with a harmonic mean of 0.86. Their density-of-states mass, that of one band with both spins which would hold as many carriers as all their valleys do, is 3.15 mₑ. At the edge's own wavevector, the next band of its spin lies 0.95 eV lower. Among the states within 0.1 eV of the edge, that vertical distance falls to about 0.49 eV. The other spin's edge lies about 0.09 eV lower.", "The remaining notes are on the crystal's structure and ground state.", "The magnetic order is undecided, since the lowest states are too close to rank with confidence. Its opposed Gd moments are equal, as in an antiferromagnet, and it counts as ferrimagnetic only because no symmetry relates their sites."], "on_the_method": {"known_error": "We have no test on magnets or on bands as narrow as its electrons', whose masses depend strongly on the functional, and whose real carriers often hop as small polarons."}}, "run_times": {"this_property": ["r²SCAN+rVV10 single point with band energies, 6 runs (6 atoms, 392 k-points, spin-polarised): from 14 s (bands at 50 k-points) to 35 s (bands at 248 k-points) on 16 vCPUs (Intel Xeon), summing to 2.5 min.", "BoltzTraP2, band interpolation and Boltzmann transport (6 atoms, 19 bands, 677 irreducible k-points): 31 s on 4 vCPUs (AMD EPYC).", "Together these used 42 vCPU-minutes."]}}